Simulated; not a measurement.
{"material": "amorphous SiO₂/largely crystalline HfO₂ with an oxide layer of 50% C and 50% Ta", "family": "dipole layers between amorphous silica and largely crystalline hafnia", "design": {"dopant": "Ta", "codopant": "C", "share": 50}, "added_cations_1e14_per_cm2": {"C": 3.63, "Ta": 3.63}, "method": "Learned potentials made this structure. NEP89 quenched the two films, and PET-MAD relaxed them, and then, with every mass set to 25 u, melted the middle of the stack at 5000 K, held it at 3200 K for 4.5 ps, cooled it to 1400 K in 9 ps and then to 100 K, and relaxed it. r²SCAN at 500 eV (PAW, Γ point, dipole correction) then relaxed it for up to 12 steps, towards 0.12 eV/Å. Atoms tagged 0 stayed where the potentials put them, and those tagged 2 moved as one body. The undoped stacks' and crystalline oxides' values were calculated beforehand in the DFT code, with the same PAW files. A threshold shift is the vacuum step of a blank, which is the same stack with a layer of HfO₂, less this stack's. In trials with C alone, no chain of bonds joined the silica to the hafnia in 12 of 16 cells. The shift of such a cell is that of two separate faces with the oxide between them, and not of a bonded gate stack. About half of the carbon was free CO₂.", "check_against_measurements": "This method missed its check: for six elements, differences between mean shifts were 0.32 V off, where 0.25 was allowed and predicting no change gives 0.44. That supports a large change's direction, and not its size. The other quantities are unchecked.", "limits": "There is no silicon channel, gate metal or fixed charge, and the layer was put at the interface by hand. The potentials have no explicit long-range electrostatics. PET-MAD's energies favour large dipoles more than r²SCAN's do, so it probably exaggerates differences between layers. The slab's free faces can set its gap. The melt's height is fixed by an assumed volume for each oxide, which the added thickness mostly repeats.", "note": "This is one small glass. Its step scatters from glass to glass by 0.6 to 1.2 V, depending on the layer, so only the mean of many is a prediction. A state's shares are as the DFT code divides it among the atoms, and another division would give other shares.", "zero_of_the_shifts": "The blank only adds HfO₂ to HfO₂, which should shift nothing, yet its vacuum step lies 0.26 ± 0.05 V from that of the stack with no layer, for an unknown cause. So the zero of these shifts is unsure by about that much, and those from the blank were mostly more negative than the measured ones.", "threshold_shift_of_all_cells_V": {"mean": -0.28, "standard_error": 0.088, "cells": 122, "mean_from_the_stack_with_no_layer": -0.017}, "r2SCAN": {"vacuum_step_hafnia_less_silica_eV": -0.945, "slab_gap_eV": 3.729, "highest_filled_state_shares": {"O": 0.95, "Si": 0.0, "Hf": 0.04, "C": 0.0, "Ta": 0.0}, "lowest_empty_state_shares": {"O": 0.34, "Si": 0.0, "Hf": 0.07, "C": 0.0, "Ta": 0.59}, "threshold_shift_V": -0.715, "largest_force_left_eV_per_angstrom": 0.6, "dopants": {"C": {"effective_coordination_number": 2.15, "oxygen_bond_angstrom": 1.189, "share_of_its_oxygens_on_Si": 0.0, "share_of_its_oxygens_on_Hf": 0.22}, "Ta": {"effective_coordination_number": 5.08, "oxygen_bond_angstrom": 1.953, "share_of_its_oxygens_on_Si": 0.0, "share_of_its_oxygens_on_Hf": 0.88}}, "Si_O_Si_bridges": 48, "oxygens_on_one_Si": 0, "O_O_bonds": 0}, "structure_from_the_learned_potentials": {"cell_angstrom": [10.5, 10.5, 30.0], "elements": "O O O O O O Si O O O O Si O Si O O O O O O Si Si O O O Si O O Si Si O O Si O O O Si Si O O O Si O Si O Si O O O O O Si Si Si O O Si Si O Si O Si O Si O O O Si O O O Si O Hf Hf O O Hf O Hf Hf O O Hf O O Hf O O O O O Hf Hf Hf O O O O O O Hf O Hf O O O Hf O Hf O Hf Hf Hf O O Hf O O O O O O Hf O O O O O O O O Hf O O O Hf Hf O O Hf Hf O O O O C O Ta Ta C O O O C O O O O O C O O O O Ta Ta O O O", "tags": "01110010100100101010101110010100001011001011010001100111001001001101110112221122112222222111111122212222122211122111112121111222112112212122211111111111111111111111111111", "positions_angstrom": [[5.513, 0.102, 5.507], [9.739, 0.644, 9.839], [0.093, 6.381, 12.14], [6.297, 7.077, 10.224], [1.048, 9.253, 6.271], [4.401, 6.578, 8.396], [4.321, 3.545, 9.605], [0.268, 1.223, 5.466], [5.756, 0.984, 12.486], [9.171, 1.807, 7.452], [7.974, 6.078, 5.338], [4.531, 2.024, 12.172], [6.774, 4.021, 6.316], [9.333, 6.546, 8.08], [8.219, 0.184, 11.961], [2.059, 8.61, 8.584], [9.774, 8.771, 11.118], [5.366, 3.629, 8.398], [9.395, 6.611, 9.705], [2.837, 3.448, 8.958], [5.139, 7.682, 9.295], [8.251, 4.642, 6.117], [4.434, 4.846, 10.578], [8.08, 6.911, 12.056], [4.625, 3.547, 12.828], [6.03, 10.327, 8.521], [4.247, 4.987, 6.353], [6.4, 0.038, 10.08], [10.263, 1.562, 8.605], [2.547, 8.738, 10.11], [8.074, 7.434, 7.525], [4.642, 2.486, 6.099], [9.298, 1.867, 5.832], [9.106, 3.44, 5.395], [0.372, 0.461, 12.232], [2.879, 0.58, 6.006], [6.65, 10.376, 11.687], [1.6, 6.089, 11.578], [4.71, 0.629, 7.981], [7.489, 8.835, 5.411], [1.68, 0.887, 16.796], [4.408, 0.924, 6.391], [1.933, 7.513, 10.926], [1.864, 0.896, 11.705], [7.22, 0.104, 7.468], [4.366, 5.054, 12.188], [5.75, 8.758, 8.284], [9.016, 5.047, 7.506], [2.831, 7.26, 6.45], [1.634, 2.35, 11.029], [2.238, 10.212, 10.662], [1.318, 0.357, 6.387], [1.547, 7.996, 7.177], [1.497, 3.462, 9.876], [2.844, 5.596, 12.539], [1.37, 4.939, 10.471], [7.268, 7.373, 6.092], [4.265, 6.544, 6.774], [6.306, 8.842, 12.248], [5.257, 3.793, 6.785], [1.049, 0.831, 7.924], [6.516, 7.247, 11.815], [5.643, 7.14, 6.131], [7.098, 10.354, 5.856], [9.564, 7.105, 15.108], [4.14, 8.511, 10.25], [0.276, 7.023, 7.46], [9.667, 10.384, 11.284], [5.508, 6.184, 12.565], [0.184, 3.059, 9.056], [8.124, 0.929, 5.194], [9.471, 7.172, 11.241], [3.86, 1.608, 18.558], [0.45, 1.912, 24.375], [0.451, 7.166, 24.373], [5.704, 3.065, 24.797], [5.543, 1.995, 20.504], [6.488, 5.93, 17.638], [9.205, 8.316, 24.798], [9.202, 9.751, 23.27], [9.17, 8.714, 19.459], [2.514, 7.081, 20.276], [2.196, 8.314, 24.8], [7.45, 7.168, 24.378], [7.45, 0.662, 22.789], [3.95, 0.662, 22.787], [2.201, 4.5, 23.277], [5.701, 8.316, 24.806], [9.201, 5.874, 24.747], [5.842, 4.808, 21.21], [5.891, 1.388, 17.133], [9.135, 4.7, 21.192], [7.382, 6.213, 20.778], [2.031, 8.751, 19.352], [0.48, 1.073, 20.757], [7.486, 2.431, 19.052], [7.454, 3.388, 22.982], [3.951, 5.913, 22.792], [0.454, 5.905, 22.794], [9.176, 7.23, 20.899], [0.452, 3.379, 22.984], [3.95, 7.164, 24.378], [5.698, 0.624, 24.744], [2.2, 9.749, 23.268], [9.106, 10.044, 21.016], [0.451, 8.629, 22.975], [2.204, 5.872, 24.748], [5.702, 4.505, 23.272], [7.245, 9.985, 15.451], [5.711, 8.675, 19.455], [0.333, 7.629, 19.127], [5.7, 9.753, 23.274], [9.205, 4.503, 23.276], [7.362, 0.98, 20.681], [7.479, 7.608, 18.936], [9.159, 2.15, 20.957], [3.79, 0.887, 20.658], [7.265, 10.216, 19.014], [2.199, 3.061, 24.805], [3.232, 4.41, 16.18], [3.951, 3.387, 22.987], [0.042, 4.744, 19.13], [2.168, 2.004, 20.748], [4.069, 5.677, 20.564], [4.233, 4.117, 19.294], [9.2, 0.622, 24.742], [3.952, 8.636, 22.989], [0.45, 0.655, 22.79], [5.949, 4.091, 17.3], [5.806, 10.025, 21.117], [7.45, 5.914, 22.794], [10.374, 2.176, 18.812], [5.75, 8.648, 15.457], [9.201, 3.064, 24.802], [5.699, 5.874, 24.746], [2.19, 4.84, 21.185], [7.451, 1.918, 24.371], [0.584, 6.03, 20.582], [7.45, 8.636, 22.987], [2.2, 0.619, 24.74], [3.95, 1.914, 24.373], [3.613, 0.019, 17.227], [5.692, 7.356, 20.966], [2.09, 9.959, 21.125], [7.738, 5.019, 19.098], [4.992, 6.687, 18.696], [3.382, 9.213, 14.39], [3.17, 1.24, 12.627], [9.076, 3.636, 19.592], [5.399, 2.833, 18.625], [2.175, 4.739, 15.839], [0.336, 2.42, 14.473], [4.152, 8.158, 14.258], [6.471, 6.93, 15.936], [9.16, 6.283, 15.797], [2.487, 8.949, 17.456], [9.252, 9.758, 17.518], [0.52, 10.265, 19.15], [8.73, 5.466, 16.518], [9.246, 3.286, 13.026], [10.037, 2.846, 13.748], [4.041, 10.126, 15.221], [1.119, 5.072, 15.495], [5.41, 9.213, 17.32], [4.579, 2.26, 10.56], [7.475, 0.391, 17.053], [10.495, 0.818, 17.504], [2.307, 9.407, 13.904], [3.924, 9.758, 19.345], [8.904, 1.562, 16.614]]}, "structure_after_r2SCAN": {"cell_angstrom": [10.5, 10.5, 30.0], "elements": "O O O O O O Si O O O O Si O Si O O O O O O Si Si O O O Si O O Si Si O O Si O O O Si Si O O O Si O Si O Si O O O O O Si Si Si O O Si Si O Si O Si O Si O O O Si O O O Si O Hf Hf O O Hf O Hf Hf O O Hf O O Hf O O O O O Hf Hf Hf O O O O O O Hf O Hf O O O Hf O Hf O Hf Hf Hf O O Hf O O O O O O Hf O O O O O O O O Hf O O O Hf Hf O O Hf Hf O O O O C O Ta Ta C O O O C O O O O O C O O O O Ta Ta O O O", "tags": "01110010100100101010101110010100001011001011010001100111001001001101110112221122112222222111111122212222122211122111112121111222112112212122211111111111111111111111111111", "positions_angstrom": [[5.513, 0.102, 5.507], [9.723, 0.638, 9.824], [0.081, 6.372, 12.123], [6.284, 7.12, 10.231], [1.048, 9.253, 6.271], [4.401, 6.578, 8.396], [4.319, 3.549, 9.602], [0.268, 1.223, 5.466], [5.73, 0.985, 12.476], [9.171, 1.807, 7.452], [7.974, 6.078, 5.338], [4.516, 2.042, 12.16], [6.774, 4.021, 6.316], [9.333, 6.546, 8.08], [8.2, 0.177, 11.943], [2.059, 8.61, 8.584], [9.777, 8.784, 11.119], [5.366, 3.629, 8.398], [9.386, 6.624, 9.702], [2.837, 3.448, 8.958], [5.118, 7.698, 9.294], [8.251, 4.642, 6.117], [4.435, 4.85, 10.571], [8.073, 6.934, 12.043], [4.617, 3.554, 12.821], [6.03, 10.327, 8.521], [4.247, 4.987, 6.353], [6.382, 0.002, 10.092], [10.263, 1.562, 8.605], [2.528, 8.764, 10.112], [8.074, 7.434, 7.525], [4.642, 2.486, 6.099], [9.298, 1.867, 5.832], [9.106, 3.44, 5.395], [0.325, 0.527, 12.222], [2.879, 0.58, 6.006], [6.636, 10.389, 11.695], [1.589, 6.103, 11.55], [4.71, 0.629, 7.981], [7.489, 8.835, 5.411], [1.702, 1.045, 16.195], [4.408, 0.924, 6.391], [1.913, 7.536, 10.923], [1.832, 0.92, 11.709], [7.22, 0.104, 7.468], [4.352, 5.053, 12.181], [5.75, 8.758, 8.284], [9.016, 5.047, 7.506], [2.831, 7.26, 6.45], [1.615, 2.38, 11.028], [2.199, 10.24, 10.65], [1.318, 0.357, 6.387], [1.547, 7.996, 7.177], [1.49, 3.476, 9.864], [2.829, 5.594, 12.502], [1.363, 4.967, 10.428], [7.268, 7.373, 6.092], [4.265, 6.544, 6.774], [6.266, 8.841, 12.329], [5.257, 3.793, 6.785], [1.049, 0.831, 7.924], [6.507, 7.235, 11.816], [5.643, 7.14, 6.131], [7.098, 10.354, 5.856], [9.55, 7.927, 14.508], [4.122, 8.532, 10.25], [0.276, 7.023, 7.46], [9.653, 10.398, 11.279], [5.5, 6.178, 12.551], [0.181, 3.062, 9.044], [8.124, 0.929, 5.194], [9.47, 7.187, 11.235], [3.966, 1.812, 17.917], [0.51, 2.147, 23.784], [0.51, 7.402, 23.782], [5.763, 3.3, 24.205], [5.577, 2.223, 19.918], [6.575, 6.193, 17.047], [9.264, 8.551, 24.207], [9.261, 9.986, 22.678], [9.232, 8.92, 18.897], [2.593, 7.294, 19.707], [2.255, 8.549, 24.208], [7.51, 7.403, 23.787], [7.51, 0.897, 22.197], [4.009, 0.897, 22.195], [2.26, 4.736, 22.685], [5.761, 8.551, 24.214], [9.261, 6.109, 24.155], [5.912, 5.039, 20.604], [6.049, 1.676, 16.509], [9.218, 4.941, 20.6], [7.43, 6.449, 20.184], [2.08, 8.944, 18.799], [0.516, 1.276, 20.157], [7.522, 2.712, 18.53], [7.514, 3.624, 22.39], [4.01, 6.148, 22.2], [0.513, 6.14, 22.202], [9.211, 7.471, 20.332], [0.512, 3.614, 22.393], [4.01, 7.399, 23.786], [5.757, 0.859, 24.152], [2.259, 9.984, 22.677], [9.165, 10.286, 20.429], [0.51, 8.864, 22.384], [2.263, 6.107, 24.156], [5.762, 4.74, 22.681], [7.234, 10.14, 14.786], [5.766, 8.924, 18.871], [0.394, 7.816, 18.586], [5.76, 9.988, 22.683], [9.264, 4.738, 22.684], [7.415, 1.227, 20.095], [7.519, 7.853, 18.363], [9.233, 2.394, 20.39], [3.844, 1.114, 20.06], [7.31, 10.46, 18.434], [2.258, 3.296, 24.213], [3.544, 5.462, 15.498], [4.011, 3.622, 22.396], [0.146, 4.92, 18.545], [2.207, 2.204, 20.106], [4.134, 5.892, 19.959], [4.286, 4.332, 18.685], [9.259, 0.857, 24.151], [4.011, 8.871, 22.398], [0.51, 0.89, 22.199], [6.048, 4.351, 16.729], [5.859, 10.266, 20.528], [7.509, 6.15, 22.203], [10.358, 2.331, 18.196], [5.716, 8.821, 14.802], [9.261, 3.299, 24.21], [5.758, 6.109, 24.155], [2.254, 5.055, 20.588], [7.511, 2.153, 23.78], [0.647, 6.22, 19.998], [7.509, 8.871, 22.396], [2.259, 0.854, 24.149], [4.009, 2.149, 23.781], [3.615, 0.195, 16.648], [5.747, 7.601, 20.377], [2.142, 10.178, 20.534], [7.853, 5.277, 18.491], [5.073, 6.906, 18.102], [3.22, 9.24, 13.993], [3.145, 1.289, 12.604], [9.149, 3.862, 19.012], [5.48, 3.066, 18.03], [2.447, 5.812, 15.344], [0.413, 3.168, 14.137], [3.927, 8.156, 13.914], [6.484, 7.151, 15.315], [9.26, 7.148, 15.3], [2.553, 9.096, 16.898], [9.261, 9.89, 16.924], [0.542, 10.435, 18.555], [8.967, 6.365, 16.122], [9.066, 3.493, 12.749], [9.984, 3.325, 13.447], [3.968, 10.213, 14.666], [1.346, 6.146, 15.192], [5.522, 9.489, 16.7], [4.587, 2.264, 10.551], [7.475, 0.5, 16.411], [10.507, 0.963, 16.898], [2.12, 9.451, 13.551], [3.964, 9.977, 18.753], [8.944, 1.659, 15.966]]}, "run_times": ["melt and quench of 2 cells with the learned potential PET-MAD, 64 runs (170 atoms): 2,721 to 7,234 s each on 4 vCPUs (AMD EPYC, Intel Xeon).", "r²SCAN relaxation, 125 runs (170 atoms): 143 to 1,451 s each on 16 vCPUs (AMD EPYC, Intel Xeon).", "HSE06 single point, 4 runs (170 atoms): 526 to 774 s each on 16 vCPUs (AMD EPYC, Intel Xeon)."]}